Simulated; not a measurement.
{"formula": "ZnIn4Ga3", "space_group": "C2/m", "property": "optical response and colour of a metal", "method": {"name": "r²SCAN", "program": "dft", "known_error": "In our tests on 21 metals, its reflectance near 633 nm missed the measured one by 4 percentage points in the median, but by 19 to 28 in copper, TiN and AuAl₂, and in an earlier test by 38 in VN."}, "notes": ["The spectrum is that of independent particles, without local fields or spin–orbit coupling. The free electrons' damping isn't calculated, but taken as 0.1 eV. The transitions between bands are smeared by 0.1 eV, and their lifetimes, which would smooth peaks and dips, are left out.", "A reflectance is a flat surface's at normal incidence, and the colour is that of its mirror reflection in daylight. They and ε are means over polarisations. The film is free-standing and has that mean ε, and the sunlight is AM1.5G. The sphere is far smaller than the wavelength, and a value for a range is a mean over photon energy.", "The lowest plasmon is taken as the first energy at which ε₁ rises through zero with an ε₂ under 2, or under 5 if that zero is sharp. The strongest peak of energy loss can lie far higher. Over 8 eV ε₁ often grazes zero, so the plasmon can be many eV wide, and another zero could have counted. Its energy hasn't been tested against measurement."], "structure": {"cell": {"a": 21.351, "b": 4.092, "c": 4.103, "beta": 100.03}, "sites": [["Zn", "2a", 0, 0, 0], ["In", "4i", 0.2218, 0, 0.7242], ["In", "4i", 0.3778, 0, 0.8804], ["Ga", "2d", 0, 0.5, 0.5], ["Ga", "4i", 0.087, 0, 0.5852]], "relaxed_in": "r²SCAN", "starting_structure": "a calculated one from the Alexandria database"}, "values": {"unscreened_plasma_energy_of_free_electrons_eV": 7.77, "least_unscreened_plasma_energy_over_polarisations_eV": 6.73, "polarisation_of_plasmon_and_onset": "in the direction in which the crystal conducts best", "lowest_plasmon_eV": 12.0, "interband_onset_eV": null, "reflectance_percent": {"450 nm": 89, "550 nm": 88, "633 nm": 86, "650 nm": 86}, "permittivity_at_633_nm": {"ε1": -44, "ε2": 27}, "interband_ε2": {"0.5 eV": 171, "0.75 eV": 141, "1 eV": 93, "1.25 eV": 66, "1.5 eV": 45, "2 eV": 25, "3 eV": 6.1, "5 eV": 1.3}, "plasmonic_quality_−ε1/ε2_at_633_nm": 1.6, "colour_CIELAB": {"L*": 95, "a*": -1, "b*": -1, "C*": 1}, "sunlight_absorbed_by_an_opaque_piece_percent": 13, "daylight_through_a_10_nm_film_percent": 10, "width_of_hyperbolic_range_eV": 0.0, "absorption_of_a_small_sphere_in_water_um2_per_um3": {"400 to 700 nm": 3.8, "700 to 1350 nm": 1.3}, "mean_interband_ε2_from_800_to_2500_nm": 99}, "ground_state": {"method": "r²SCAN", "program": "dft", "energy_above_hull_meV_per_atom": 68, "magnetic_order": "none"}, "notes_on_the_results": {"notes": ["The free electrons' plasma energy is 7.77 eV (8.4 along b, 8.1 along c and 6.7 perpendicular to the bc plane). The plasmon is given for light polarised in the direction in which the crystal conducts best. With the transitions between bands, the lowest plasmon lies at 12.00 eV, where that polarisation's ε₁ rises through zero and ε₂, with the free electrons' part, is 0.17.", "For light polarised in the direction in which the crystal conducts best, the ε₂ of the transitions between bands is already over 1 at 0.3 eV, the lowest energy that is looked at, so no onset is given. A clear window, in which it stays under 1 just above the plasmon, is looked for only where the plasmon lies under 5 eV.", "At 633 nm, by axis, ε is −54 + 21i perpendicular to the bc plane, −43 + 25i along b and −34 + 35i along c. Depending on the polarisation, the reflectance runs from 80 to 91%, a contrast of 11 points.", "The absorption of a small sphere of it in water has no strong, clear peak between 0.5 and 5 eV, but rises to 57 μm² per μm³ by 5 eV. The sphere's plasmon needs ε₁ near −3.5 and a small ε₂."]}, "run_times": {"this_property": ["r²SCAN single point with independent-particle optics (8 atoms, 324 k-points, 162-point k-mesh for the optics, 106 bands, k·p interpolation between the k-points): 2.6 min on 4 vCPUs (Intel Xeon)."]}}